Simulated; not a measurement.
{"material": "amorphous Si₁₃Ga₈Se₅₀.₆Te₂₈.₄", "family": "chalcogenide glasses", "design": {"Ge": 0, "As": 0, "Sb": 0, "Si": 13, "Ga": 8, "chalcogens": {"Se": 64, "Te": 36}}, "nominal_atomic_percent": {"Si": 13, "Ga": 8, "Se": 50.56, "Te": 28.44}, "method": "A learned potential (a NEP fitted to r²SCAN-D3) cooled 16 melts of about 400 atoms from 1400 K at 0.5 K/ps in LAMMPS. The melts were cooled under 0.1 GPa, which was then released. The densities and neighbours are the potential's, at 300 K, over the 16 that stayed amorphous. The mean coordination counts an atom's neighbours, which lie within 1.18 times the sum of the covalent radii. The neighbours are counted in the same way. The rest are means over small cells, which the potential quenched faster. r²SCAN-D3 in the DFT code relaxed the atoms without spin, in a cell whose volume the potential had set, and HSE06 was run on the result. A gap lies between a cell's highest filled and lowest empty levels at Γ. The gap without tail states leaves about four orbitals per hundred atoms out of each band. The formation energy is from the elements' crystals, with no correction. The quench is many orders of magnitude faster than any real melt's, and the glass has no hydrogen or pores, so a deposited film may be denser or lighter. This composition may crystallise or unmix when it is really melted. In tests r²SCAN-D3 lowered the potential's resting cells by 20 to 75 meV/atom, so the potential's structures are approximate.", "check_against_measurements": {"summary": "This method's density was compared with 44 bulk chalcogenide glasses. It was 5% low on average and 12% low at worst, and a change between any two was off by 4.4% (root mean square). Between like glasses of one series it did no better than keeping the volume of an atom constant. The error follows the composition, for a reason that is unchecked. Ge–As–Se glasses with at most 25% Ge and at least 60% Se were 6 to 10% too light and GeS₂ 12%, while selenides with 33 to 40% Ge were within 2%, glasses with Ga within about 3%, and tellurides 0 to 5% too light. The number density is the same quantity over the known mean mass, so it has the same errors. No deposited film was compared, and nor was any gap, formation energy or coordination number.", "properties": {"density": {"bar": "met", "least_change_taken_as_resolved": "13%"}, "number density": {"bar": "met", "least_change_taken_as_resolved": "13%"}}}, "density_g_per_cm3": {"mean": 4.357, "standard_error": 0.01}, "atoms_per_nm3": {"mean": 30.708, "standard_error": 0.074}, "mean_coordination": {"mean": 2.488, "standard_error": 0.004}, "formation_energy_ev_per_atom": {"mean": -0.215, "standard_error": 0.004}, "r2scan_gap_ev": {"mean": 0.386, "standard_error": 0.105}, "r2scan_gap_without_tail_states_ev": {"mean": 1.266, "standard_error": 0.072}, "hse06_gap_ev": {"mean": 0.63, "standard_error": 0.154}, "hse06_gap_without_tail_states_ev": {"mean": 1.694, "standard_error": 0.09}, "each_glass_density_g_per_cm3": [4.352, 4.38, 4.363, 4.36, 4.373, 4.4, 4.305, 4.366, 4.395, 4.269, 4.364, 4.366, 4.269, 4.401, 4.366, 4.386], "neighbours": {"Ga": {"Se": {"number": 3.684, "distance_angstrom": 2.429}, "Te": {"number": 0.314, "distance_angstrom": 2.657}}, "Si": {"Se": {"number": 3.886, "distance_angstrom": 2.29}, "Te": {"number": 0.114, "distance_angstrom": 2.542}}, "Se": {"Ga": {"number": 0.583, "distance_angstrom": 2.429}, "Si": {"number": 0.999, "distance_angstrom": 2.29}, "Se": {"number": 0.078, "distance_angstrom": 2.388}, "Te": {"number": 0.395, "distance_angstrom": 2.593}}, "Te": {"Ga": {"number": 0.088, "distance_angstrom": 2.657}, "Si": {"number": 0.052, "distance_angstrom": 2.542}, "Se": {"number": 0.702, "distance_angstrom": 2.593}, "Te": {"number": 1.3, "distance_angstrom": 2.814}}}, "small_cells": {"asked": 6, "relaxed": 6, "with_hse06": 6, "whose_relaxation_ended_early": 0, "with_crystalline_order": 0}, "run_times": ["a learned potential's quench at 0.5 K/ps in LAMMPS, 4 melts to a run, 4 runs (400 to 401 atoms): 8,144 to 8,285 s each on 4 vCPUs (AMD EPYC).", "a learned potential's quench of 6 small cells in LAMMPS (77 atoms): 256 s on 4 vCPUs (AMD EPYC).", "r²SCAN-D3 relaxation, 6 runs (77 atoms): 196 to 443 s each on 16 vCPUs (AMD EPYC).", "r²SCAN-D3 single point, 6 runs (77 atoms): 10 to 34 s each on 16 vCPUs (AMD EPYC, Intel Xeon).", "HSE06 single point, 6 runs (77 atoms): 30 to 48 s each on 16 vCPUs (AMD EPYC)."]}